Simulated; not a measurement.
{"formula": "SrCaTi2O6", "space_group": "Cmcm", "property": "electric field gradients and quadrupole couplings", "method": {"name": "r²SCAN", "program": "dft", "known_error": "In our tests on 74 crystals, 83 quadrupole couplings of various elements lay typically 10% from the measured ones, and within 25% four times in five, though small ones can be far off."}, "notes": ["The gradients are for atoms at rest. Vzz is the tensor's principal value of largest size. A coupling is the size of eQVzz/h, for the isotope's tabulated quadrupole moment Q (Stone, IAEA, INDC(NDS)-0833, 2021). A site's number counts its element's sites in the structure's order.", "The remaining notes are on the crystal's structure and ground state.", "The gap in r²SCAN is typically 20 to 30% too narrow, by our tests."], "values": {"sites": {"Sr": {"Vzz_1e21_V_per_m2": 1.63, "asymmetry": 0.4, "isotope": "87Sr", "quadrupole_coupling_size_MHz": 12.0, "highest_NQR_line_MHz": 1.98}, "Ca": {"Vzz_1e21_V_per_m2": -3.1, "asymmetry": 0.56, "isotope": "43Ca", "quadrupole_coupling_size_MHz": 3.06, "highest_NQR_line_MHz": 0.634}, "Ti": {"Vzz_1e21_V_per_m2": -0.96, "asymmetry": 0.43, "Vzz_axis": "at 17° to its shortest bond (to O)", "isotope": "49Ti", "quadrupole_coupling_size_MHz": 5.75, "highest_NQR_line_MHz": 1.21}, "O1": {"Vzz_1e21_V_per_m2": 1.52, "asymmetry": 0.02, "isotope": "17O", "quadrupole_coupling_size_MHz": 0.941, "highest_NQR_line_MHz": 0.282}, "O2": {"Vzz_1e21_V_per_m2": 1.74, "asymmetry": 0.28, "isotope": "17O", "quadrupole_coupling_size_MHz": 1.08, "highest_NQR_line_MHz": 0.318}, "O3": {"Vzz_1e21_V_per_m2": 1.74, "asymmetry": 0.13, "isotope": "17O", "quadrupole_coupling_size_MHz": 1.08, "highest_NQR_line_MHz": 0.322}}}, "structure": {"cell": {"a": 7.717, "b": 7.737, "c": 7.742}, "sites": [["Sr", "4c", 0, 0.0093, 0.25], ["Ca", "4c", 0, 0.5115, 0.25], ["Ti", "8d", 0.25, 0.25, 0], ["O", "8e", 0.2229, 0, 0], ["O", "8f", 0, 0.2815, 0.0389], ["O", "8g", 0.2105, 0.7424, 0.25]], "relaxed_in": "r²SCAN", "starting_structure": "a calculated one from the Materials Project"}, "ground_state": {"method": "r²SCAN", "program": "dft", "energy_above_hull_meV_per_atom": 15, "magnetic_order": "none"}, "run_times": {"this_property": ["r²SCAN single point with electric field gradients (20 atoms, 192 k-points): 18 s on 4 vCPUs (AMD EPYC)."]}}